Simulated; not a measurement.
{"formula": "FeAl", "space_group": "P4/mmm", "property": "relaxed structure and ground state", "method": {"name": "r²SCAN", "program": "ABINIT 10.8.3", "in_general": "The crystal is relaxed with density functional theory in ABINIT, a plane-wave PAW code, using r²SCAN, a meta-GGA functional, with spin. DFT starts from a learned potential's guess (PET-MAD or PET-OMat) where that lies near the starting structure, and from the starting structure too where the guess goes far. A few collinear magnetic orders are tried wherever a moment survives, and the relaxation keeps the starting symmetry unless such an order lowers it. All this is at 0 K, for perfectly ordered crystals, without zero-point energy, spin–orbit coupling, a Hubbard U or long-range dispersion forces. ABINIT's PAW files are the JTH set, which was made with PBE.", "caveats": ["In our tests r²SCAN made most magnetic metals' net moments too large, a few by over half. A weak moment can be several times too large, and even a large one may not be real.", "r²SCAN puts the magnetic metals Cr, Fe and Co too low in energy beside many of their compounds, so one that has been made can seem unstable, most of all where that element is among its competing phases. In our tests, the formation energies of CoSb, Co₂P, Zr₂Co, HfCo₂, FeGe, FeSi and Cr₃Si lay about 0.1 to 0.2 eV per atom above measured ones, but those of Pt's alloys with Cr or Fe (CrPt₃, FePt, FePt₃ and Fe₃Pt) lay about as far below."]}, "notes": ["r²SCAN puts the magnetic metals Cr, Fe and Co too low in energy beside many of their compounds, so one that has been made can seem unstable, most of all where that element is among its competing phases. In our tests, the formation energies of CoSb, Co₂P, Zr₂Co, HfCo₂, FeGe, FeSi and Cr₃Si lay about 0.1 to 0.2 eV per atom above measured ones, but those of Pt's alloys with Cr or Fe (CrPt₃, FePt, FePt₃ and Fe₃Pt) lay about as far below.", "In our tests r²SCAN made most magnetic metals' net moments too large, a few by over half. A weak moment can be several times too large, and even a large one may not be real."], "values": {"volume_Å3_per_atom": 12.65, "density_g_per_cm3": 5.44, "formation_energy_eV_per_atom": -0.199, "band_gap_eV": 0.0, "magnetic_order": "antiferromagnetic", "net_spin_moment_μB_per_formula_unit": 0.0, "largest_atomic_spin_moment_μB": 2.3}, "structure": {"cell": {"a": 3.057, "c": 2.708}, "sites": [["Fe", "1a", 0, 0, 0], ["Al", "1d", 0.5, 0.5, 0.5]], "relaxed_in": "r²SCAN", "starting_structure": "a measured one from the Crystallography Open Database", "before_relaxation": {"space_group": "Pm-3m", "cell": {"a": 2.91}, "sites": [["Fe", "1a", 0, 0, 0], ["Al", "1b", 0.5, 0.5, 0.5]]}}, "measured": ["Measured at an unlisted temperature, in space group Pm-3m: a = 2.910 Å (Makhlouf et al., Journal of Magnetism and Magnetic Materials 135, 257, 1994; COD 1541193). The relaxed volume is 2.7% larger. The relaxed crystal is less symmetric than the measured one: its cell's shape differs by strains of up to 8.1%."], "notes_on_the_results": {"notes": ["Relaxed FeAl: space group P4/mmm, 2 atoms in the primitive cell, 12.65 Å³ per atom, 5.44 g/cm³", "The crystal began in space group Pm-3m with 2 atoms in the primitive cell, and lost some of that symmetry.", "Neighbours: Fe has 8 Al at 2.55 Å and 2 Fe at 2.71 Å. Al has 8 Fe at 2.55 Å and 2 Al at 2.71 Å.", "Formation energy: −0.199 eV per atom, from ferromagnetic bcc Fe (space group Im-3m) and fcc Al (space group Fm-3m).", "Magnetism: antiferromagnetic, with no net moment. Spins are parallel out to 2.71 Å, and opposed in all of the Fe–Fe pairs at 3.06 Å and in all at 4.08 Å. The spins form alternating (110) layers, 2.2 Å apart. The moments within atomic spheres, whose radii are about 0.4 of each atom's shortest bond and so grow with it, are Fe ±2.30 μB.", "This is the lowest state found from 17 collinear starts. On one structure from earlier in the search, far from the final one, rougher runs with fewer k-points give the states these energies in meV per Fe, by the share of Fe–Fe pairs that are opposed: this order (2/3 at 2.94 Å), −166; 1/3 at 2.94 Å, −73; parallel, 0. With the full k-points, this state lies 172 meV per Fe below the state whose large Fe spins are parallel.", "Band gap (r²SCAN): none, so it is a metal. The density of states at the Fermi level, averaged over about 0.1 eV, is 0.49 per eV per atom."]}, "run_times": {"this_calculation": ["ABINIT, r²SCAN single point, 23 runs: from 36 s (2 atoms, 13×13×13 k-mesh, light settings) to 78 min (8 atoms, 512 k-points, spin-polarised, light settings) on 16 vCPUs, summing to 4.8 h.", "The learned potential PET-OMat, finite-difference Hessian to precondition DFT's relaxation, 10 runs: from 4 s to 12 s (both of those: 4 atoms) on 4 vCPUs, summing to 81 s.", "ABINIT, r²SCAN relaxation, 9 runs (spin-polarised): from 2.6 min (2 atoms, 4,394 k-points, 2 steps) to 3.8 h (8 atoms, 216 k-points, 19 steps) on 16 vCPUs, summing to 6.6 h.", "ABINIT, r²SCAN relaxation, with its SCF unconverged, 3 runs (8 atoms, spin-polarised): from 2.3 h (216 k-points) to 3.1 h (256 k-points) on 16 vCPUs, summing to 8.2 h.", "ABINIT, check of an input that wasn't run, unfinished, 2 runs: 2 to 3 s each on 16 vCPUs (AMD EPYC).", "ABINIT, r²SCAN single point with band energies (4 atoms, 2,106 k-points, bands at 228 k-points, spin-polarised): 11 min on 16 vCPUs (AMD EPYC).", "Together these used 316 vCPU-hours."]}}